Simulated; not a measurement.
{"formula": "Ba2Zn2(PO4)2(TeO3)", "space_group": "P2_1/c", "property": "elastic stiffness", "method": {"name": "r²SCAN, from the stresses under strains of about 1% with the atoms relaxed, at 0 K", "program": "dft", "known_error": "In our tests of r²SCAN on semiconductors and insulators without moments, the bulk modulus was typically 6% from the measured one (167 crystals), and the shear modulus 4%, mostly too high (57)."}, "notes": ["The constants are the independent ones, in Voigt's notation, with x along a and y in the plane of a and b.", "The first three moduli are a polycrystal's, as Hill's means of Reuss's and Voigt's bounds, and they give the sound speeds and the Debye temperature. The hydrostatic bulk modulus is a single crystal's, in the limit of zero pressure. The minimum conductivity is Cahill's estimate of what vibrations alone would carry in the same solid fully disordered, at high temperature, and isn't the crystal's.", "An elastically stable crystal can still have unstable vibrations.", "The values leave out spin–orbit coupling.", "The remaining notes are on the crystal's structure and ground state.", "The gap in r²SCAN is typically 20 to 30% too narrow, by our tests."], "values": {"bulk_modulus_GPa": 53.5, "shear_modulus_GPa": 25.9, "young_modulus_GPa": 67.0, "poisson_ratio": 0.29, "elastically_stable": true, "elastic_constants_GPa": {"C11": 80.4, "C12": 34.9, "C13": 31.8, "C22": 84.3, "C23": 45.1, "C33": 102, "C44": 37.9, "C55": 24.8, "C66": 20.3, "C15": -8.2, "C25": -2.1, "C35": -1.3, "C46": -4.2}, "density_g_per_cm3": 4.79, "hydrostatic_bulk_modulus_GPa": 52.7, "bulk_modulus_bounds_GPa": [52.7, 54.4], "shear_modulus_bounds_GPa": [25.0, 26.9], "universal_anisotropy_index": 0.42, "bulk_over_shear_modulus": 2.06, "young_moduli_along_x_y_z_GPa": [61.6, 58.1, 74.8], "linear_compressibilities_along_x_y_z_per_TPa": [8.36, 6.03, 4.59], "longitudinal_sound_speed_km_per_s": 4.29, "transverse_sound_speed_km_per_s": 2.33, "mean_sound_speed_km_per_s": 2.6, "debye_temperature_K": 315, "minimum_lattice_thermal_conductivity_W_per_m_K": 0.82}, "structure": {"cell": {"a": 7.031, "b": 16.15, "c": 9.805, "beta": 106.03}, "sites": [["Ba", "4e", 0.2231, 0.2398, 0.3865], ["Ba", "4e", 0.241, 0.5943, 0.9637], ["Zn", "4e", 0.0689, 0.5438, 0.3002], ["Zn", "4e", 0.3173, 0.6441, 0.5809], ["P", "4e", 0.274, 0.1013, 0.6641], ["P", "4e", 0.2956, 0.7139, 0.2733], ["Te", "4e", 0.3329, 0.0556, 0.1125], ["O", "4e", 0.1195, 0.6529, 0.2248], ["O", "4e", 0.1272, 0.1738, 0.626], ["O", "4e", 0.1436, 0.1321, 0.0326], ["O", "4e", 0.1516, 0.0197, 0.6557], ["O", "4e", 0.2125, 0.6995, 0.7175], ["O", "4e", 0.2123, 0.0189, 0.2514], ["O", "4e", 0.2396, 0.5379, 0.4895], ["O", "4e", 0.3674, 0.7193, 0.4368], ["O", "4e", 0.3951, 0.0944, 0.5572], ["O", "4e", 0.4051, 0.1124, 0.8186], ["O", "4e", 0.4609, 0.6872, 0.2094]], "relaxed_in": "r²SCAN", "starting_structure": "a measured one from the Crystallography Open Database"}, "ground_state": {"method": "r²SCAN", "program": "dft", "energy_above_hull_meV_per_atom": 0, "magnetic_order": "none"}, "run_times": {"this_property": ["r²SCAN relaxation in a fixed cell for the elastic constants, 9 runs (72 atoms, 24 k-points): from 46 s (3 steps) to 2.2 min (7 steps) on 16 vCPUs (AMD EPYC), summing to 15 min."]}}